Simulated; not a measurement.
{"formula": "Ba3PbBr4F4", "space_group": "P4mm", "property": "orbital make-up of the electronic states", "method": {"name": "r²SCAN+rVV10, with Löwdin's projections of the states", "program": "our DFT code", "known_error": "In our tests on 61 crystals, our DFT code and VASP agreed within 0.05 eV on a centre and 1 point on a share nine times in ten, but another choice of orbitals often changes a share by 10 to 60% of itself, and typically moves a centre by 0.1 eV, or by 0.3 for an early metal's d and 0.7 for a metal's p."}, "notes": ["Our DFT code projects the states on free atoms' orbitals, made orthogonal by Löwdin's method, and our own script averages over energy, so counts and shares are approximate.", "A shell's centre is the mean energy of the middle 80% of its filled states, over all its element's atoms, and its marks are the means around their 10% and 90% points. Its count includes its share of the bonds, so a formally empty shell has one too.", "What a shell has below the lowest energy that is counted, as in the 2s bands of N, O and F, is left out, so its count can be short.", "Energies are from the valence-band top, and states are counted down to −12 eV, or −17 for Ba 5p and Pb 6s. A shell may have gaps between its marks, so its centre is a mean and needn't be a level. Weight in a distant band can pull a mark far out, and the centre too.", "The shares of the highest filled and the lowest empty state are means over any states that are degenerate with them. Those within 0.3 eV can differ, since a flatter band nearby can outweigh that state.", "The rest of the states lies in shells that aren't named, such as most elements' outer s, or in no orbital, as between the atoms. Most metals' empty p shells aren't projected on, so their neighbours' counts and shares take in part of that weight.", "The empty d shell of Ba is projected on for the shares, and not for the counts.", "The d shell of Ba is wide enough to take in part of the neighbours' states, so its weight in the filled states can be too high.", "These states are calculated without spin–orbit coupling, which would split Ba 5p, Br 4p and Pb 6p.", "The remaining notes are on the crystal's structure and ground state.", "Without spin–orbit coupling, the gap in r²SCAN+rVV10 of a halide of Tl or Pb is typically about 10% too narrow.", "With spin–orbit coupling a gap in r²SCAN+rVV10 is usually too narrow, so it needn't be nearer the real one than the gap without."], "structure": {"cell": {"a": 4.427, "c": 14.775}, "sites": [["Ba", "1a", 0, 0, 0], ["Ba", "1a", 0, 0, 0.4895], ["Ba", "1b", 0.5, 0.5, 0.6861], ["Pb", "1b", 0.5, 0.5, 0.1873], ["Br", "1a", 0, 0, 0.26], ["Br", "1a", 0, 0, 0.7673], ["Br", "1b", 0.5, 0.5, 0.4073], ["Br", "1b", 0.5, 0.5, 0.9184], ["F", "2c", 0.5, 0, 0.0966], ["F", "2c", 0.5, 0, 0.5875]], "relaxed_in": "r²SCAN+rVV10", "starting_structure": "a calculated one, made by putting other elements into a structure from the Materials Project or the Crystallography Open Database and relaxing it with the learned potential PET-OMat"}, "values": {"filled_shells": {"Ba 5p": {"electrons_per_atom": 6.0, "centre_eV": -10.32, "lower_mark_eV": -10.5, "upper_mark_eV": -9.5}, "Pb 6s": {"electrons_per_atom": 1.9, "centre_eV": -5.61, "lower_mark_eV": -6.7, "upper_mark_eV": -0.8}, "Pb 6p": {"electrons_per_atom": 0.9, "centre_eV": -2.61, "lower_mark_eV": -3.5, "upper_mark_eV": -0.5}, "Br 4p": {"electrons_per_atom": 5.7, "centre_eV": -0.8, "lower_mark_eV": -1.9, "upper_mark_eV": -0.2}, "F 2p": {"electrons_per_atom": 5.8, "centre_eV": -2.88, "lower_mark_eV": -3.7, "upper_mark_eV": -2.2}}, "shares_within_0.3_eV_of_the_valence_band_top_percent": {"Br 4p": 89, "F 2p": 4, "Pb 6s": 3, "Ba 5d": 2, "Pb 6p": 1, "the rest": 2}, "shares_within_0.3_eV_of_the_conduction_band_bottom_percent": {"Pb 6p": 76, "Br 4p": 6, "Ba 5d": 4, "F 2p": 2, "the rest": 13}, "shares_of_the_highest_filled_state_percent": {"Br 4p": 90, "Pb 6s": 5, "F 2p": 1, "Ba 5d": 1, "Pb 6p": 1, "the rest": 2}, "shares_of_the_lowest_empty_state_percent": {"Pb 6p": 75, "Br 4p": 5, "Ba 5d": 4, "the rest": 16}}, "ground_state": {"method": "r²SCAN+rVV10", "program": "our DFT code", "energy_above_hull_meV_per_atom": 10, "magnetic_order": "none"}, "notes_on_the_results": {"notes": ["The highest energy at which Ba 5p holds most of the states is −10.00 eV, and the next band begins 3.20 eV above that."]}, "run_times": {"this_property": ["Our DFT code, r²SCAN+rVV10 single point with density of states, 2 runs (12 atoms, 108 k-points, 676-point k-mesh for the density of states): 44 to 53 s each on 16 vCPUs (Intel Xeon).", "Of these, the runs added for the analysis of the shells (methods run: r²SCAN+rVV10) used 14 vCPU-minutes.", "Of these, the runs added for the analysis of the band edges (methods run: r²SCAN+rVV10) used 12 vCPU-minutes.", "A calculation may also rest on runs that weren't added for it."]}}